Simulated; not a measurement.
{"formula": "SrGaAsO", "space_group": "P6_3mc", "property": "Pockels effect", "method": {"name": "r²SCAN perturbation theory for χ⁽²⁾, the Raman tensors, the Born charges and the vibrations at Γ, in a clamped cell at 0 K and at low optical frequency", "program": "The DFT code, with our own scripts for combining those by Veithen, Gonze and Ghosez's formula", "known_error": "In our tests on ten bulk crystals with gaps over 1.5 eV in r²SCAN, a main entry was typically 16% from the measured one and 0.6 to 1.3 times it, but three or four times off against films of AlN and GaN, and other entries were rougher."}, "notes": ["r is in Voigt's notation, with x along a and z along c. Symmetry gives the entries that aren't listed, and all change sign in the inverted crystal.", "Each largest value is over all polarisations of the light and directions of the field. The field's sense, which isn't given, is the one that makes r positive, and its parts' signs follow that.", "A field E changes the refractive index n by −n³rE/2.", "The remaining notes are on the crystal's structure and ground state.", "The gap in r²SCAN is typically 20 to 30% too narrow, by our tests."], "values": {"largest_r_pm_per_V": 1.84, "largest_n3r_pm_per_V": 23.6, "largest_n3r_over_the_permittivity_along_the_field_pm_per_V": 2.05, "of_the_largest_r": {"light_polarised": "along c", "field": "along c", "electrons_part_pm_per_V": 1.16, "ions_part_pm_per_V": 0.69, "clamped_permittivity_along_the_field": 10.3, "vibrations_that_give_most": [{"frequency_cm-1": 139, "part_pm_per_V": 1.11, "kinetic_energy": "61% on Sr and 33% on As"}, {"frequency_cm-1": 572, "part_pm_per_V": -0.34, "kinetic_energy": "85% on O and 15% on Ga"}]}, "of_the_largest_n3r": {"light_polarised": "at θ = 50° from z, at any φ", "field": "at θ = 48° from z and at the light's φ", "refractive_index": 2.503, "r_pm_per_V": 1.5, "electrons_part_pm_per_V": 0.69, "ions_part_pm_per_V": 0.81, "vibrations_that_give_most": [{"frequency_cm-1": 231, "part_pm_per_V": 0.47, "kinetic_energy": "53% on Ga and 47% on As"}, {"frequency_cm-1": 139, "part_pm_per_V": 0.43, "kinetic_energy": "61% on Sr and 33% on As"}]}, "of_the_largest_n3r_over_the_permittivity": {"light_polarised": "at θ = 45° from z, at any φ", "field": "at θ = 31° from z and at the light's φ", "refractive_index": 2.447, "r_pm_per_V": 1.55, "electrons_part_pm_per_V": 0.79, "ions_part_pm_per_V": 0.76, "clamped_permittivity_along_the_field": 11.1, "vibrations_that_give_most": [{"frequency_cm-1": 139, "part_pm_per_V": 0.6, "kinetic_energy": "61% on Sr and 33% on As"}, {"frequency_cm-1": 231, "part_pm_per_V": 0.33, "kinetic_energy": "53% on Ga and 47% on As"}]}, "r_pm_per_V": {"r33": 1.84, "r51": 1.12, "r13": 0.41}, "electrons_parts_pm_per_V": {"r33": 1.16, "r51": 0.38, "r13": 0.22}, "ions_parts_pm_per_V": {"r33": 0.69, "r51": 0.74, "r13": 0.19}, "refractive_indices_for_light_polarised": {"across c": 2.853, "along c": 2.183}}, "structure": {"cell": {"a": 4.024, "c": 11.828}, "sites": [["Sr", "2b", "1/3", "2/3", 0], ["Ga", "2a", 0, 0, 0.2206], ["As", "2b", "1/3", "2/3", 0.2951], ["O", "2a", 0, 0, 0.0636]], "relaxed_in": "r²SCAN", "starting_structure": "a calculated one from the Alexandria database"}, "ground_state": {"method": "r²SCAN", "program": "dft", "energy_above_hull_meV_per_atom": 0, "magnetic_order": "none"}, "notes_on_the_results": {"notes": ["The electrons' response keeps r²SCAN's own gap, which is about 1.8 eV on its k-mesh, though a mesh can miss the band edges. The cell is clamped, as above its acoustic resonances, so the part that a piezoelectric strain adds is left out."]}, "run_times": {"this_property": ["r²SCAN DFPT Raman tensors and χ⁽²⁾ with their ground state (8 atoms, 72 k-points, 1,350-point k-mesh for the density and further k-points of its own for the field's response): 6.5 min on 16 vCPUs (AMD EPYC).", "r²SCAN DFPT Γ-point phonons, permittivity and Born charges with their ground state (8 atoms, 147 k-points, 845-point k-mesh for the density and further k-points of its own for the field's response): 85 s on 16 vCPUs (AMD EPYC).", "Together these used 2.1 vCPU-hours."]}}